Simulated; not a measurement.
{"formula": "Y3ZrAg2", "space_group": "P4/mmm", "property": "relaxed structure and formation energy", "method": {"name": "r²SCAN", "program": "dft", "known_error": "On alloys and other crystals with few anions or none in our tests, it missed measured formation enthalpies by 0.05 eV per atom and volumes by 1.5% on average. Its competing phases and elements may have used any of our builds. Put on one zero, their energies agreed within 0.13 meV per atom in nine of ten, but about one magnetic run in fifty ended in another state."}, "notes": ["A learned potential took the relaxation's first steps, and DFT finished it. No distortion of lower symmetry was looked for, except any that an order of spins or orbitals brings, so the crystal may be unstable against one.", "The hull is built from a list of measured and predicted phases of these elements, in the same method. Most of those were relaxed by a learned potential and then loosely by DFT, which in a few left the potential's cell as it was.", "In our tests the cohesive energies of 22 transition metals missed by 0.4 eV per atom on average, and a compound carries its elements' errors in proportion.", "The states at the Fermi level are averaged over about 0.1 eV.", "A label such as Y1 counts that element's sites, in the structure's order.", "The formation energy is relative to hcp Y (ferromagnetic in r²SCAN, unlike the real metal; the moments lower that metal by about 40 meV per Y atom), ω-Zr (lower in r²SCAN than its usual form) and fcc Ag.", "Our list of phases has no other structure of this formula, so none was compared.", "r²SCAN can give a metal moments that are too large, or that the real one lacks, and can choose the wrong order."], "values": {"formation_energy_eV_per_atom": -0.157, "energy_above_hull_meV_per_atom": 61, "cohesive_energy_eV_per_atom": 4.12, "band_gap_eV": 0.0, "states_at_fermi_level_per_eV_per_atom": 0.79, "unenhanced_sommerfeld_coefficient_mJ_per_K2_per_mol_of_atoms": 1.86, "density_g_per_cm3": 6.3, "volume_Å3_per_atom": 25.21, "magnetic_order": "antiferromagnetic", "kind_of_order_is_decided_in_this_method": true, "net_moment_μB_per_formula_unit": 0.0, "dimensions_of_bonding": 3, "is_polar": false, "nearest_neighbours_Å": {"Y–Ag": 3.13, "Y–Zr": 3.38}, "neighbours": {"Y1": "8 Ag at 3.13 Å and 4 Y at 3.56 Å", "Y2": "4 Ag at 3.13 Å, 4 Zr at 3.38 Å and 4 Y at 3.56 Å", "Zr": "8 Y at 3.38 Å and 4 Zr at 3.56 Å [cuboctahedron]", "Ag": "8 Y at 3.13 Å and 4 Ag at 3.56 Å"}, "lowest_mixture_of_other_formulas": [{"formula": "Y2Ag", "space_group": "Pnma", "share_of_atoms": 0.5, "formation_energy_eV_per_atom": -0.221, "structure_is_by_analogy": true}, {"formula": "YAg", "space_group": "Pm-3m", "share_of_atoms": 0.333, "formation_energy_eV_per_atom": -0.323, "structure_is_from": "the Materials Project"}, {"formula": "Zr", "share_of_atoms": 0.167}], "energy_above_that_mixture_meV_per_atom": 61}, "structure": {"cell": {"a": 3.561, "c": 11.927}, "sites": [["Y", "1a", 0, 0, 0], ["Y", "2g", 0, 0, 0.3116], ["Zr", "1d", 0.5, 0.5, 0.5], ["Ag", "2h", 0.5, 0.5, 0.156]], "relaxed_in": "r²SCAN", "before_relaxation": {"source": "a calculated one from the Alexandria database", "space_group": "P4/mmm", "cell": {"a": 3.556, "c": 11.994}, "sites": [["Y", "1a", 0, 0, 0], ["Y", "2g", 0, 0, 0.3141], ["Zr", "1d", 0.5, 0.5, 0.5], ["Ag", "2h", 0.5, 0.5, 0.1561]]}}, "run_times": {"relaxation_and_ground_state": ["The learned potential PET-MAD, first guess at the structure, which DFT may not use (6 atoms): 12 s on 4 vCPUs (AMD EPYC).", "r²SCAN single point, 14 runs: from 7 s (6 atoms, 196 k-points, light settings) to 77 s (12 atoms, 128 k-points, spin-polarised, light settings) on 4 vCPUs (AMD EPYC), summing to 4.4 min.", "r²SCAN single point (12 atoms, 294 k-points, spin-polarised): 21 s on 16 vCPUs (AMD EPYC).", "r²SCAN relaxation, 2 runs (6 atoms, 256 k-points, 4 steps): 13 to 19 s each on 4 vCPUs (AMD EPYC).", "r²SCAN relaxation (12 atoms, 294 k-points, spin-polarised, 4 steps): 28 s on 16 vCPUs (AMD EPYC).", "r²SCAN single point with band energies (12 atoms, 294 k-points, bands at 91 k-points, spin-polarised): 33 s on 16 vCPUs (AMD EPYC).", "Together these used 43 vCPU-minutes."]}}